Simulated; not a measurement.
{"formula": "Sc3Zr5", "space_group": "Pmm2", "property": "magnetic ground state among collinear orders", "method": {"name": "r²SCAN", "program": "dft", "known_error": "On metals with no moment on V to Ni or in an f shell in our tests, it told rightly whether a magnet has a net moment or is an antiferromagnet in 4 of 7, gave moments to 7 of 18 that have no magnetic order, and made weak magnets' moments several times too large. Its competing phases and elements may have used any of our builds. Put on one zero, their energies agreed within 0.13 meV per atom in nine of ten, but about one magnetic run in fifty ended in another state."}, "notes": ["The moments are spins alone, and a site's is that within a sphere whose radius is about 0.4 of its atom's shortest bond.", "A label such as Sc1 counts that element's sites, in the structure's order.", "r²SCAN can give a metal moments that are too large, or that the real one lacks, and can choose the wrong order."], "caution": "Some of these results are doubtful; see the notes after them.", "values": {"magnetic_order": "antiferromagnetic", "kind_of_order_is_decided_in_this_method": true, "net_moment_μB_per_formula_unit": 0.0, "site_moments_μB": {"Sc1": [0.12, -0.12], "Sc3": [0.27, -0.27], "Zr3": [0.03, -0.03]}, "list_of_orders": [{"order": "the ground state's order (spins opposed in all of the Sc3–Sc3 pairs at 5.17 Å)", "energy_meV_per_magnetic_atom": -11.0}, {"order": "parallel spins", "energy_meV_per_magnetic_atom": 0}, {"order": "spins opposed in none of the Sc3–Sc3 pairs at 5.17 Å and all of the Sc2–Sc3 pairs at 10.75 Å", "energy_meV_per_magnetic_atom": 0.0}]}, "structure": {"cell": {"a": 3.248, "b": 5.171, "c": 11.376}, "sites": [["Sc", "1a", 0, 0, 0], ["Sc", "1b", 0, 0.5, 0.1668], ["Sc", "1c", 0.5, 0, 0.2608], ["Zr", "1a", 0, 0, 0.5047], ["Zr", "1b", 0, 0.5, 0.6681], ["Zr", "1c", 0.5, 0, 0.7517], ["Zr", "1d", 0.5, 0.5, 0.4236], ["Zr", "1d", 0.5, 0.5, 0.914]], "relaxed_in": "r²SCAN", "starting_structure": "a calculated one from the Alexandria database"}, "ground_state": {"method": "r²SCAN", "program": "dft", "energy_above_hull_meV_per_atom": 21}, "notes_on_the_results": {"notes": ["By their coarse meshes of k-points, the list's energies can be several meV off.", "Spins are parallel out to 3.25 Å, and opposed in all of the Sc3–Sc3 pairs at 5.17 Å and in all at 6.11 Å. The spins form alternating (010) layers, 5.2 Å apart.", "This is the lowest state found from eight collinear starts. The list's distances and energies, per magnetic atom, are from rougher runs with fewer k-points, on the structure relaxed from parallel spins. With the full k-points, and relaxed only where that promised a gain, this state lies 9.7 meV per magnetic atom below parallel spins. Relaxing this order promised next to no gain, so its structure is the one to which the parallel start relaxed. The list leaves out the state without moments, which lies at +16.2. The atoms that count as magnetic here are 1/3 of the Sc."]}}